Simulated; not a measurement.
{"formula": "Sr2SeS", "space_group": "P4/nmm", "property": "Bader charges", "method": {"name": "r²SCAN+rVV10, with Bader's analysis of the density", "program": "our DFT code", "known_error": "In our tests on over 100 crystals, our DFT code's and VASP's mean charges of an element differed by 0.01 e in the median, and by about 0.3 e at most, in perchlorates, where our DFT code's match a calculation with all the electrons."}, "notes": ["A Bader charge is not an oxidation state: in a salt it's usually smaller, and in an alloy it also counts how the atoms share the space.", "Our own script averages the atoms' charges, and gives any maximum of the density on a bond between two like atoms of a non-metal or metalloid to those atoms.", "The remaining notes are on the crystal's structure and ground state.", "The gap in r²SCAN+rVV10 is typically 20 to 30% too narrow, by our tests."], "values": {"mean_charges_e": {"Sr": 1.51, "Se": -1.49, "S": -1.53}, "mean_basin_volumes_Å3": {"Sr": 19.2, "Se": 39.9, "S": 37.0}}, "structure": {"origin_choice": 2, "cell": {"a": 4.339, "c": 12.253}, "sites": [["Sr", "2c", 0.25, 0.25, 0.1206], ["Sr", "2c", 0.25, 0.25, 0.6299], ["Se", "2c", 0.25, 0.25, 0.3735], ["S", "2c", 0.25, 0.25, 0.8769]], "relaxed_in": "r²SCAN+rVV10", "starting_structure": "a calculated one from the Open Quantum Materials Database"}, "ground_state": {"method": "r²SCAN+rVV10", "program": "our DFT code", "energy_above_hull_meV_per_atom": 9, "magnetic_order": "none"}, "run_times": {"this_property": ["Our DFT code, r²SCAN+rVV10 single point with Bader charges (8 atoms, 243 k-points): 12 s on 4 vCPUs (AMD EPYC)."]}}